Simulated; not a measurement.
{"formula": "Mo5Cr11", "space_group": "Pm", "property": "orbital make-up of the electronic states", "method": {"name": "r²SCAN, with Löwdin's projections of the states", "program": "our DFT code", "known_error": "In our tests on 61 crystals, our DFT code and VASP agreed within 0.05 eV on a centre and 1 point on a share nine times in ten, but another choice of orbitals often changes a share by 10 to 60% of itself, and typically moves a centre by 0.1 eV, or by 0.3 for an early metal's d and 0.7 for a metal's p."}, "notes": ["Our DFT code projects the states on free atoms' orbitals, made orthogonal by Löwdin's method, and our own script averages over energy, so counts and shares are approximate.", "A shell's centre is the mean energy of the middle 80% of its filled states, over all its element's atoms, and its marks are the means around their 10% and 90% points. Its count includes its share of the bonds, so a formally empty shell has one too.", "Energies are from the Fermi level, and states are counted down to −17 eV. A shell may have gaps between its marks, so its centre is a mean and needn't be a level. Weight in a distant band can pull a mark far out, and the centre too.", "Densities of states are of both spins, and are converged to about 5%, except beside narrow peaks and in dips. Those at the Fermi level are averaged over about 0.1 eV, so beside a steep edge they take in its tail.", "The rest of the states lies in shells that aren't named, such as most elements' outer s, or in no orbital, as between the atoms. Most metals' empty p shells aren't projected on, so their neighbours' counts and shares take in part of that weight.", "The remaining notes are on the crystal's structure and ground state.", "r²SCAN puts the magnetic metals Cr, Fe and Co too low in energy beside many of their compounds, so one that has been made can seem unstable, most of all where that element is among its competing phases.", "r²SCAN can give a metal moments that are too large, or that the real one lacks, and can choose the wrong order."], "values": {"filled_shells": {"Mo 4d": {"electrons_per_atom": 5.3, "centre_eV": -2.86, "lower_mark_eV": -4.6, "upper_mark_eV": -1.1}, "Cr 3d": {"electrons_per_atom": 5.0, "centre_eV": -2.45, "lower_mark_eV": -4.0, "upper_mark_eV": -1.2}}, "states_at_the_fermi_level_per_eV_per_atom": 0.22, "mean_states_per_eV_per_atom_in_ranges_from_the_fermi_level": {"−1.5 to 0 eV": 0.7, "−0.3 to 0 eV": 0.21, "0 to 0.3 eV": 0.26, "0 to 1.5 eV": 1.21}, "shares_at_the_fermi_level_percent": {"Cr 3d": 52, "Mo 4d": 25, "the rest": 23}, "states_at_the_fermi_level_per_eV_per_atom_of_its_element": {"Mo 4d": 0.18, "Cr 3d": 0.17}}, "structure": {"cell": {"a": 6.038, "b": 6.052, "c": 6.048, "beta": 90.06}, "sites": [["Mo", "1a", 0, 0, 0], ["Mo", "1a", 0.0009, 0, 0.4974], ["Mo", "1b", 0.4972, 0.5, 0.0006], ["Mo", "2c", 0.7486, 0.2504, 0.7485], ["Cr", "1a", 0.497, 0, 0.0017], ["Cr", "1a", 0.4978, 0, 0.4973], ["Cr", "1b", 0.4961, 0.5, 0.4973], ["Cr", "1b", 1.0007, 0.5, 0.0017], ["Cr", "1b", 1.0009, 0.5, 0.4972], ["Cr", "2c", 0.2492, 0.2505, 0.7484], ["Cr", "2c", 0.2495, 0.2507, 0.2504], ["Cr", "2c", 0.7481, 0.2507, 0.2495]], "relaxed_in": "r²SCAN", "starting_structure": "a calculated one from the Alexandria database"}, "ground_state": {"method": "r²SCAN", "program": "our DFT code", "energy_above_hull_meV_per_atom": 115, "magnetic_order": "ferrimagnetic"}, "notes_on_the_results": {"notes": ["Within 1.5 eV of the Fermi level the density of states, per eV and atom and averaged over about 0.1 eV, is highest (2.03) at +1.20 eV. Within 1.5 eV of the Fermi level it is lowest (0.20) at −0.05 eV."]}, "run_times": {"this_property": ["Our DFT code, r²SCAN single point with density of states (16 atoms, 6×6×6 k-mesh, 11×11×11 k-mesh for the density of states, spin-polarised): 7.1 min on 16 vCPUs (Intel Xeon)."]}}